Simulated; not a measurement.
{"formula": "Pt12Ga3Sb", "space_group": "P4/mmm", "property": "relaxed structure and formation energy", "method": {"name": "r²SCAN", "program": "our DFT code", "known_error": "On alloys and other crystals with few anions or none in our tests, it missed measured formation enthalpies by 0.05 eV per atom and volumes by 1.5% on average. Its competing phases and elements may have used any of our builds. Put on one zero, their energies agreed within 0.13 meV per atom in nine of ten, but about one magnetic run in fifty ended in another state."}, "notes": ["A learned potential took the relaxation's first steps, and DFT finished it. No distortion of lower symmetry was looked for, except any that an order of spins or orbitals brings, so the crystal may be unstable against one.", "The values with spin–orbit coupling rest on a further run, with no atom moved. All the others leave it out. In our tests on six compounds, our DFT code and VASP differed by 0.01 eV per atom on average in the coupling's effect on the formation energy.", "The hull is built from a list of measured and predicted phases of these elements, in the same method. Most of those were relaxed by a learned potential and then loosely by DFT, which in a few left the potential's cell as it was.", "In our tests the cohesive energies of 22 transition metals missed by 0.4 eV per atom on average, and a compound carries its elements' errors in proportion.", "The states at the Fermi level are averaged over about 0.1 eV.", "A label such as Pt1 counts that element's sites, in the structure's order.", "The formation energy is relative to fcc Pt, α-Ga and rhombohedral Sb.", "Our list of phases has no other structure of this formula, so none was compared."], "structure": {"cell": {"a": 3.942, "c": 15.794}, "sites": [["Pt", "1a", 0, 0, 0], ["Pt", "1b", 0, 0, 0.5], ["Pt", "2g", 0, 0, 0.246], ["Pt", "4i", 0, 0.5, 0.1224], ["Pt", "4i", 0, 0.5, 0.3678], ["Ga", "1c", 0.5, 0.5, 0], ["Ga", "2h", 0.5, 0.5, 0.2402], ["Sb", "1d", 0.5, 0.5, 0.5]], "relaxed_in": "r²SCAN", "before_relaxation": {"source": "a calculated one from the Alexandria database", "space_group": "P4/mmm", "cell": {"a": 3.98, "c": 15.917}, "sites": [["Pt", "1a", 0, 0, 0], ["Pt", "1b", 0, 0, 0.5], ["Pt", "2g", 0, 0, 0.2462], ["Pt", "4i", 0, 0.5, 0.1226], ["Pt", "4i", 0, 0.5, 0.3679], ["Ga", "1c", 0.5, 0.5, 0], ["Ga", "2h", 0.5, 0.5, 0.2406], ["Sb", "1d", 0.5, 0.5, 0.5]]}}, "values": {"formation_energy_eV_per_atom": -0.402, "energy_above_hull_meV_per_atom": 23, "cohesive_energy_eV_per_atom": 5.35, "band_gap_eV": 0.0, "states_at_fermi_level_per_eV_per_atom": 0.44, "unenhanced_sommerfeld_coefficient_mJ_per_K2_per_mol_of_atoms": 1.04, "density_g_per_cm3": 18.08, "volume_Å3_per_atom": 15.34, "magnetic_order": "none", "formation_energy_with_spin_orbit_eV_per_atom": -0.37, "band_gap_with_spin_orbit_eV": 0.0, "states_at_fermi_level_with_spin_orbit_per_eV_per_atom": 0.37, "dimensions_of_bonding": 3, "is_polar": false, "nearest_neighbours_Å": {"Pt–Ga": 2.71, "Pt–Pt": 2.75, "Pt–Sb": 2.79}, "neighbours": {"Pt1 and Pt3": "8 Pt at 2.75 to 2.77 Å and 4 Ga at 2.79 Å [cuboctahedron]", "Pt2": "4 Sb at 2.79 Å and 8 Pt at 2.87 Å [cuboctahedron]", "Pt4": "4 Ga (2 at 2.71 and 2 at 2.76 Å) and 8 Pt (2 at 2.76, 2 at 2.77 and 4 at 2.79 Å) [cuboctahedron]", "Pt5": "8 Pt (2 at 2.75, 4 at 2.79 and 2 at 2.87 Å), 2 Ga at 2.82 Å and 2 Sb at 2.87 Å [cuboctahedron]", "Ga1 and Ga2": "12 Pt at 2.71 to 2.82 Å [cuboctahedron]", "Sb": "12 Pt (4 at 2.79 and 8 at 2.87 Å) [cuboctahedron]"}, "shortest_distances_of_other_pairs_Å": {"Ga–Ga": 3.79, "Sb–Sb": 3.94}, "lowest_mixture_of_other_formulas": [{"formula": "Pt3Ga", "space_group": "P4/mbm", "share_of_atoms": 0.75, "formation_energy_eV_per_atom": -0.48, "structure_is_from": "the Materials Project"}, {"formula": "Pt5Sb2", "space_group": "Cmcm", "share_of_atoms": 0.219, "formation_energy_eV_per_atom": -0.302, "structure_is_by_analogy": true}, {"formula": "Pt", "share_of_atoms": 0.031}], "energy_above_that_mixture_meV_per_atom": 23}, "notes_on_the_results": {"notes": ["The relaxed crystal is itself among the listed phases, one from Alexandria.", "No lower state came from starting with parallel or opposed spins."]}, "run_times": {"relaxation_and_ground_state": ["The learned potential PET-MAD, first guess at the structure, which DFT may not use (16 atoms): 12 s on 4 vCPUs (AMD EPYC).", "Our DFT code, r²SCAN single point, 13 runs: from 10 s (16 atoms, 243 k-points, light settings) to 92 s (16 atoms, 864 k-points) on 4 vCPUs (Intel Xeon), summing to 9.6 min.", "Our DFT code, r²SCAN relaxation (16 atoms, 196 k-points, 5 steps): 23 s on 4 vCPUs (AMD EPYC).", "Our DFT code, r²SCAN single point with band energies (16 atoms, 196 k-points, bands at 111 k-points): 3 s on one H100 GPU.", "Our DFT code, r²SCAN single point with density of states (16 atoms, 98 k-points, 784-point k-mesh for the density of states): 37 s on 4 vCPUs (Intel Xeon 6975P-C).", "Our DFT code, r²SCAN+SOC single point with density of states (16 atoms, 98 k-points, 784-point k-mesh for the density of states): 45 s on 16 vCPUs (AMD EPYC).", "Together these used 55 vCPU-minutes and 3 s of an H100."]}}